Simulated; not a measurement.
{"formula": "Sr6Ge2NF", "space_group": "Fm-3m", "property": "refractive index and optical absorption", "method": {"name": "r²SCAN+rVV10 by independent particles, moved to HSE06's gap, without excitons, local fields, phonons or spin–orbit coupling", "program": "dft", "known_error": "In our tests on 54 crystals with direct gaps over 1.2 eV, it missed the refractive index measured below the gap by 3% on average, while Abbe numbers were about a quarter too high, and absorption near the edge was often only half the measured."}, "caution": "Some of these results are doubtful; see the notes after them.", "structure": {"cell": {"a": 10.176}, "sites": [["Sr", "24e", 0.2433, 0, 0], ["Ge", "8c", 0.25, 0.25, 0.25], ["N", "4a", 0, 0, 0], ["F", "4b", 0.5, 0.5, 0.5]], "relaxed_in": "r²SCAN+rVV10", "starting_structure": "a calculated one from the Alexandria database"}, "values": {"refractive_index_at_long_wavelengths": 3.98, "electronic_permittivity": 15.9, "refractive_index_at_589_nm": 3.25, "abbe_number": null, "onset_of_direct_absorption_at_1_per_μm_eV": 0.38, "onset_above_band_gap_eV": 0.01, "onset_of_direct_absorption_at_10_per_μm_eV": 1.05, "direct_absorption_at_589_nm_per_μm": 30, "efficiency_of_an_ideal_solar_cell_0.5_μm_thick_by_direct_absorption_percent": 8.3}, "ground_state": {"method": "r²SCAN+rVV10", "program": "dft", "energy_above_hull_meV_per_atom": 5, "magnetic_order": "none"}, "notes_on_the_results": {"notes": ["Every transition is moved up by 0.16 eV, which makes the least direct gap 0.37 eV, as in HSE06. That is also its band gap.", "The transition across r²SCAN+rVV10's least direct gap, at Γ, is allowed: its Kane energy 2|p|²/m is 3.67 eV, as a mean over polarisations. Several states lie at each end, and the Kane energy is summed over those at one end.", "Up to 7 eV, the mean ε₂, smoothed by 0.1 eV, has peaks of 12 at 3.1 eV, 8.6 at 4.6 eV and 3.8 at 6.1 eV.", "Light of 589 nm lies above the direct gap, so the index there is the real part of a complex one, which we haven't tested and which can change fast with the wavelength. The index doesn't rise from 656 nm to 486, where it is 3.32 and 3.29, so it has no Abbe number.", "Sunlight (AM1.5G) offers 67.3 mA/cm² above the band gap of 0.37 eV, of which a film 500 nm thick on a mirror, with no reflection at its front, absorbs 67.1. With only the radiative loss of a perfect absorber with that gap, a film's efficiency would be 8.3%.", "The onsets share the error of HSE06's gap. In our tests on 27 semiconductors to which it gave under 1 eV, HSE06 missed the measured gap by 0.2 eV on average.", "The remaining notes are on the crystal's structure and ground state.", "In r²SCAN+rVV10, a gap as narrow as this crystal's is often half the real one, or less."]}, "run_times": {"this_property": ["HSE06 single point (10 atoms, 4×4×4 k-mesh): 13 s on 16 vCPUs (AMD EPYC).", "HSE06 single point with band energies, 3 runs (10 atoms, 4×4×4 k-mesh, bands at 2 k-points): 18 to 21 s each on 16 vCPUs (AMD EPYC), summing to 58 s.", "r²SCAN+rVV10 single point with independent-particle optics (10 atoms, 5×5×5 k-mesh, 128 bands, k·p interpolation between the k-points): 31 s on 4 vCPUs (AMD EPYC).", "r²SCAN+rVV10 single point with independent-particle optics (10 atoms, 5×5×5 k-mesh, 1 k-point for the optics, 44 empty bands): 19 s on 4 vCPUs (AMD EPYC).", "Together these used 22 vCPU-minutes."]}}